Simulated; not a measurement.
{"formula": "GdFeO3", "space_group": "Pnma", "property": "a calculation that gave no result", "of": "relaxed structure and ground state", "method": {"name": "vdW-DF-cx", "program": "VASP 6.6.1", "in_general": "The crystal is relaxed with density functional theory in VASP, a plane-wave PAW code, using vdW-DF-cx, a nonlocal van der Waals functional, with spin. DFT starts from a learned potential's guess (PET-MAD or PET-OMat) where that lies near the starting structure, and from the starting structure too where the guess goes far. A few collinear magnetic orders are tried wherever a moment survives, and the relaxation keeps the starting symmetry unless such an order lowers it. All this is at 0 K, for perfectly ordered crystals, without zero-point energy, spin–orbit coupling or a Hubbard U. VASP gives the energies, forces and stresses, and our own optimiser moves the atoms and the cell, with the stress corrected for the finite cutoff."}, "notes": ["Its times may leave out other runs that it had begun."], "structure": {"relaxed_in": null, "starting_structure": "a measured one from the Crystallography Open Database", "before_relaxation": {"space_group": "Pnma", "cell": {"a": 5.609, "b": 7.669, "c": 5.349}, "sites": [["Gd", "4c", 0.0629, 0.25, 0.4846], ["Fe", "4a", 0, 0, 0], ["O", "4c", 0.4569, 0.25, 0.6116], ["O", "8d", 0.1979, 0.5521, 0.696]]}}, "notes_on_the_results": {"notes": ["It was stopped before it finished."]}, "run_times": {"this_calculation": ["VASP, vdW-DF-cx single point, 49 runs (spin-polarised): from 3.4 min (20 atoms, 24 k-points, light settings) to 2.4 h (40 atoms, 32 k-points, light settings) on 32 vCPUs, summing to 25 h.", "The learned potential PET-OMat, finite-difference Hessian to precondition DFT's relaxation, 10 runs (20 atoms): 9 to 20 s each on 4 vCPUs, summing to 2.4 min.", "VASP, vdW-DF-cx relaxation, 9 runs (20 atoms, spin-polarised): from 13 min (54 k-points, 5 steps) to 3.8 h (96 k-points, 6 steps) on 32 vCPUs, summing to 11 h.", "VASP, vdW-DF-cx relaxation, unfinished (20 atoms, 210 k-points, spin-polarised): 10 h on 32 vCPUs (AMD EPYC).", "Together these used 1476 vCPU-hours."]}}